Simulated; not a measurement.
{"formula": "Ba2LaZnSe5", "space_group": "Cmc2_1", "property": "orbital make-up of the electronic states", "method": {"name": "r²SCAN+rVV10, with Löwdin's projections of the states", "program": "our DFT code", "known_error": "In our tests on 61 crystals, our DFT code and VASP agreed within 0.05 eV on a centre and 1 point on a share nine times in ten, but another choice of orbitals often changes a share by 10 to 60% of itself, and typically moves a centre by 0.1 eV, or by 0.3 for an early metal's d and 0.7 for a metal's p."}, "notes": ["Our DFT code projects the states on free atoms' orbitals, made orthogonal by Löwdin's method, and our own script averages over energy, so counts and shares are approximate.", "A shell's centre is the mean energy of the middle 80% of its filled states, over all its element's atoms, and its marks are the means around their 10% and 90% points. Its count includes its share of the bonds, so a formally empty shell has one too.", "In our tests against measurement (in arXiv:1505.05245 and arXiv:2007.11150), r²SCAN put the d states of Zn and Cd 1.6 to 3.2 eV too high.", "Energies are from the valence-band top, and states are counted down to −12 eV, or −17 for Ba 5p, La 5d, Zn 3d and Se 4p. A shell may have gaps between its marks, so its centre is a mean and needn't be a level. Weight in a distant band can pull a mark far out, and the centre too.", "The shares of the highest filled and the lowest empty state are means over any states that are degenerate with them. Those within 0.3 eV can differ, since a flatter band nearby can outweigh that state.", "The rest of the states lies in shells that aren't named, such as most elements' outer s, or in no orbital, as between the atoms. Most metals' empty p shells aren't projected on, so their neighbours' counts and shares take in part of that weight.", "The empty d shell of Ba is projected on for the shares, and not for the counts.", "The d shells of Ba and La are wide enough to take in part of the neighbours' states, so their weight in the filled states can be too high.", "The f shell of La is empty in the free atom, so its count is mixed in from other states, and its weight in the filled states depends much on the projection.", "These states are calculated without spin–orbit coupling, which would split Ba 5p and Se 4p.", "The remaining notes are on the crystal's structure and ground state.", "Where the moments lie on non-metals, the gap in r²SCAN+rVV10 can be far narrower than a hybrid functional's.", "r²SCAN+rVV10 can choose the wrong magnetic order, or give one to a crystal that really has none."], "caution": "The crystal's structure or ground state is in some doubt; see the notes after the results.", "structure": {"cell": {"a": 4.4, "b": 17.958, "c": 13.562}, "sites": [["Ba", "4a", 0, 0.1124, 0], ["Ba", "4a", 0, 0.1358, 0.3352], ["La", "4a", 0, 0.176, 0.6628], ["Zn", "4a", 0, 0.4659, 0.2734], ["Se", "4a", 0, 0.0107, 0.6883], ["Se", "4a", 0, 0.3175, 0.0094], ["Se", "4a", 0, 0.3292, 0.32], ["Se", "4a", 0, 0.336, 0.6626], ["Se", "4a", 0, 0.4797, 0.9392]], "relaxed_in": "r²SCAN+rVV10", "starting_structure": "a calculated one from the Alexandria database"}, "values": {"filled_shells": {"Ba 5p": {"electrons_per_atom": 6.0, "centre_eV": -12.33, "lower_mark_eV": -13.0, "upper_mark_eV": -11.3}, "La 5d": {"electrons_per_atom": 1.8, "centre_eV": null, "lower_mark_eV": null, "upper_mark_eV": -1.1}, "La 4f": {"electrons_per_atom": 0.2, "centre_eV": -1.13, "lower_mark_eV": -3.3, "upper_mark_eV": -0.3}, "Zn 3d": {"electrons_per_atom": 10.0, "centre_eV": -6.51, "lower_mark_eV": -6.6, "upper_mark_eV": -6.4}, "Se 4p": {"electrons_per_atom": 5.0, "centre_eV": -1.72, "lower_mark_eV": -3.5, "upper_mark_eV": -0.6}}, "shares_within_0.3_eV_of_the_valence_band_top_percent": {"Se 4p": 86, "Ba 5d": 4, "La 5d": 2, "La 4f": 2, "Zn 3d": 1, "the rest": 4}, "shares_within_0.3_eV_of_the_conduction_band_bottom_percent": {"Se 4p": 80, "Ba 5d": 6, "La 5d": 5, "La 4f": 2, "Zn 3d": 1, "the rest": 7}, "shares_of_the_highest_filled_state_percent": {"Se 4p": 89, "La 4f": 3, "Ba 5d": 3, "Zn 3d": 1, "the rest": 4}, "shares_of_the_lowest_empty_state_percent": {"Se 4p": 77, "Ba 5d": 8, "La 5d": 7, "La 4f": 1, "the rest": 8}}, "ground_state": {"method": "r²SCAN+rVV10", "program": "our DFT code", "energy_above_hull_meV_per_atom": 102, "magnetic_order": "antiferromagnetic", "kind_of_order_is_decided_in_this_method": false}, "notes_on_the_results": {"notes": ["Part of La 5d lies far down, among the s bands, which pull its lower mark down to −11.6 eV, and can pull its centre too, which comes out at −3.03 eV, so neither is given as a value.", "The highest energy at which Ba 5p holds most of the states is −12.10 eV, with no empty range between that and the next filled states.", "The remaining notes are on the crystal's structure and ground state.", "The magnetic order is undecided, since the lowest states are too close to rank with confidence.", "The gap depends on the order: in r²SCAN+rVV10 and on the same k-points, another state, with a net moment of 1.0 μB per formula unit, has a gap that is 0.22 eV narrower."]}, "run_times": {"this_property": ["Our DFT code, r²SCAN+rVV10 single point with density of states, 2 runs (36 atoms, 48 k-points, 196-point k-mesh for the density of states, spin-polarised): 14 to 15 min each on 16 vCPUs (AMD EPYC).", "Of these, the runs added for the analysis of the shells (methods run: r²SCAN+rVV10) used 4.0 vCPU-hours.", "Of these, the runs added for the analysis of the band edges (methods run: r²SCAN+rVV10) used 3.7 vCPU-hours.", "A calculation may also rest on runs that weren't added for it."]}}